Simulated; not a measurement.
{"formula": "Sn2O(CN2)", "space_group": "Pccn", "property": "point defect", "of": {"defect": "interstitial H"}, "method": {"name": "HSE06 supercell at one k-point, with the atoms held where r²SCAN left them after a search in PBEsol, and corrected for its size", "program": "VASP 6.6.1, with our DFT code for the band gap and the permittivities, and pydefect 0.10.1 for the correction", "known_error": "Hydrogen's levels were 0.09 eV from measured ones on average in eight semiconductors."}, "notes": ["Charges from +1 to −1 were calculated, in a supercell of 96 atoms whose images lie 11.1 Å apart. There, at one mean-value k-point, away from Γ, VASP relaxed twelve defect structures with PBEsol, and then, with r²SCAN, the best at each charge that the defect held. A relaxation stops, often at its first step in the second functional, once it is predicted to gain under 4 meV more in the first or 8 meV in the second, and that gain is counted. One that runs out of steps may have up to 50 meV left. The size correction (after Kumagai and Oba) uses a static permittivity of 12 to 69 by axis.", "VASP then ran HSE06 on three of the defect's structures and on the perfect cell, with the atoms held. Those are the states that were stable in r²SCAN or might become so, and the hybrid hasn't tested any other charge. The valence-band top is the perfect cell's highest level, moved by r²SCAN's step from its k-point to the true top, and the gap of 2.0 eV is HSE06's by our DFT code. These values leave out spin–orbit coupling, which hardly changes the ground state's gap.", "Only its likeliest places were calculated, so a lower one may have been missed. Only the nearest neighbours are listed, so longer bonds may be left out.", "The remaining notes are on the crystal's structure and ground state.", "The gap in r²SCAN is typically 20 to 30% too narrow, by our tests."], "structure": {"cell": {"a": 5.46, "b": 13.506, "c": 5.561}, "sites": [["Sn", "8e", 0.0476, 0.1505, 0.4651], ["C", "4a", 0, 0, 0], ["O", "4c", 0.25, 0.25, 0.2504], ["N", "8e", 0.1231, 0.0665, 0.0874]], "relaxed_in": "r²SCAN", "starting_structure": "a calculated one from the Materials Cloud three-dimensional crystals database, as copied in the data set Massive Atomic Diversity"}, "values": {"host_band_gap_eV": 2.0, "stable_charges": [1, -1], "transition_levels": [{"charges": "+1/-1", "above_valence_band_eV": 1.18, "below_conduction_band_eV": 0.82}]}, "ground_state": {"method": "r²SCAN", "program": "our DFT code", "energy_above_hull_meV_per_atom": 78, "magnetic_order": "none"}, "notes_on_the_results": {"notes": ["As the Fermi level rises through the gap, the defect's charge goes from +1 to −1. (+1/−1) lies 1.18 eV above the valence-band top and 0.82 eV below the conduction-band bottom. It takes more than one electron at once (negative U), and there the charge 0 lies 0.64 eV higher.", "Counting from the valence-band top, the study from r²SCAN's energies, in the same gap, has (+1/−1) at 1.07 eV.", "At a charge of +1, it has 1 N at 1.02 Å. At a charge of −1, it has 2 Sn at 2.07 Å."]}, "run_times": {"this_property": ["Our DFT code, r²SCAN single point (24 atoms, 24 k-points): 17 s on 4 vCPUs (AMD EPYC).", "Our DFT code, HSE06 single point with band energies (24 atoms, 24 k-points, bands at 3 k-points): 3.6 min on 16 vCPUs (AMD EPYC).", "Our DFT code, r²SCAN single point with band energies (24 atoms, 64 k-points, bands at 4 k-points): 27 s on 4 vCPUs (AMD EPYC).", "Our DFT code, r²SCAN DFPT Γ-point phonons, permittivity and Born charges with their ground state (24 atoms, 40 k-points, further k-points of its own for the field's response): 1.8 min on 16 vCPUs (AMD EPYC).", "Our DFT code, r²SCAN DFPT Γ-point phonons with their ground state (24 atoms, 168 k-points): 3.5 min on 16 vCPUs (AMD EPYC).", "pydefect, finite-size charge corrections, 16 runs: 2 to 4 s each on 4 vCPUs, summing to 42 s.", "Its runs, timed or not, include those on the perfect crystal, and the semilocal search for the defect's structures."]}}